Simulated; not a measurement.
{"formula": "C10H10Br2Cl4CuN2", "space_group": "P-1", "property": "orbital make-up of the electronic states", "method": {"name": "r²SCAN+rVV10, with Löwdin's projections of the states", "program": "our DFT code", "known_error": "In our tests on 61 crystals, our DFT code and VASP agreed within 0.05 eV on a centre and 1 point on a share nine times in ten, but another choice of orbitals often changes a share by 10 to 60% of itself, and typically moves a centre by 0.1 eV, or by 0.3 for an early metal's d and 0.7 for a metal's p."}, "notes": ["Our DFT code projects the states on free atoms' orbitals, made orthogonal by Löwdin's method, and our own script averages over energy, so counts and shares are approximate.", "A shell's centre is the mean energy of the middle 80% of its filled states, over all its element's atoms, and its marks are the means around their 10% and 90% points. Its count includes its share of the bonds, so a formally empty shell has one too.", "Energies are from the valence-band top, and states are counted down to −12 eV. A shell may have gaps between its marks, so its centre is a mean and needn't be a level. Weight in a distant band can pull a mark far out, and the centre too.", "The shares of the highest filled and the lowest empty state are means over any states that are degenerate with them. Those within 0.3 eV can differ, since a flatter band nearby can outweigh that state.", "The rest of the states lies in shells that aren't named, such as most elements' outer s, or in no orbital, as between the atoms. Most metals' empty p shells aren't projected on, so their neighbours' counts and shares take in part of that weight.", "These states are calculated without spin–orbit coupling, which would split Br 4p.", "The remaining notes are on the crystal's structure and ground state.", "r²SCAN binds monovalent Cu in halides too weakly against divalent Cu and the metal, by 0.3 to 0.5 eV for each Cu atom in our tests against measurement. So it makes the real CuCl, CuBr and CuI unstable, and halides with less Cu too stable.", "Without a U, the gap in r²SCAN+rVV10 of a compound with moments on an open d shell can be several times too narrow.", "r²SCAN+rVV10 can choose the wrong magnetic order, or give one to a crystal that really has none."], "caution": "Some of these results are doubtful; see the notes after them.", "values": {"filled_shells": {"N 2p": {"electrons_per_atom": 3.2, "centre_eV": -7.14, "lower_mark_eV": -11.0, "upper_mark_eV": -3.3}, "H 1s": {"electrons_per_atom": 0.6, "centre_eV": -6.54, "lower_mark_eV": -10.0, "upper_mark_eV": -4.3}, "Cu 3d": {"electrons_per_atom": 9.3, "centre_eV": -1.88, "lower_mark_eV": -3.5, "upper_mark_eV": -0.4}, "C 2p": {"electrons_per_atom": 2.6, "centre_eV": -5.48, "lower_mark_eV": -9.3, "upper_mark_eV": -2.0}, "Br 4p": {"electrons_per_atom": 4.9, "centre_eV": -2.59, "lower_mark_eV": -5.8, "upper_mark_eV": -1.1}, "Cl 3p": {"electrons_per_atom": 5.6, "centre_eV": -1.66, "lower_mark_eV": -3.4, "upper_mark_eV": -0.4}}, "shares_within_0.3_eV_of_the_valence_band_top_percent": {"Cl 3p": 59, "Cu 3d": 36, "Br 4p": 2, "C 2p": 2, "the rest": 2}, "shares_within_0.3_eV_of_the_conduction_band_bottom_percent": {"Cu 3d": 51, "Cl 3p": 43, "C 2p": 2, "Br 4p": 1, "the rest": 3}, "shares_of_the_highest_filled_state_percent": {"Cl 3p": 70, "Cu 3d": 24, "C 2p": 2, "Br 4p": 2, "the rest": 2}, "shares_of_the_lowest_empty_state_percent": {"Cu 3d": 52, "Cl 3p": 42, "C 2p": 2, "the rest": 4}, "other_spins_edge_below_the_valence_band_top_eV": 0.23, "other_spins_edge_above_the_conduction_band_bottom_eV": 1.37, "top_and_bottom_have_opposite_spins": true}, "structure": {"cell": {"a": 7.316, "b": 7.548, "c": 15.337, "alpha": 83.59, "beta": 80.28, "gamma": 70.03}, "sites": [["N", "2i", 0.0164, 0.2158, 0.024], ["N", "2i", 0.1433, 0.3892, 0.3512], ["H", "2i", 0.0876, 0.2661, 0.9681], ["H", "2i", 0.0868, 0.4085, 0.2921], ["H", "2i", 0.1027, 0.1295, 0.3786], ["H", "2i", 0.1305, 0.9148, 0.1972], ["H", "2i", 0.1912, 0.6454, 0.3245], ["H", "2i", 0.2402, 0.9759, 0.7694], ["H", "2i", 0.2558, 0.6159, 0.009], ["H", "2i", 0.285, 0.0494, 0.0599], ["H", "2i", 0.3136, 0.6248, 0.4699], ["H", "2i", 0.3337, 0.3378, 0.5717], ["Cu", "2i", 0.329, 0.3635, 0.7777], ["C", "2i", 0.0386, 0.0174, 0.154], ["C", "2i", 0.1276, 0.0898, 0.0788], ["C", "2i", 0.1517, 0.232, 0.4028], ["C", "2i", 0.1651, 0.9214, 0.8276], ["C", "2i", 0.1805, 0.7189, 0.9608], ["C", "2i", 0.1999, 0.5276, 0.3726], ["C", "2i", 0.2208, 0.2122, 0.4829], ["C", "2i", 0.2741, 0.787, 0.8855], ["C", "2i", 0.2681, 0.5127, 0.4526], ["C", "2i", 0.279, 0.3532, 0.5088], ["Br", "2i", 0.2358, 0.9929, 0.557], ["Br", "2i", 0.4515, 0.3106, 0.1388], ["Cl", "2i", -0.0004, 0.5547, 0.1699], ["Cl", "2i", 0.2928, 0.6098, 0.678], ["Cl", "2i", 0.4154, 0.2404, 0.9097], ["Cl", "2i", 0.4356, 0.8508, 0.3047]], "relaxed_in": "r²SCAN+rVV10", "starting_structure": "a measured one from the Crystallography Open Database"}, "ground_state": {"method": "r²SCAN+rVV10", "program": "our DFT code", "energy_above_hull_meV_per_atom": 218, "magnetic_order": "ferromagnetic", "kind_of_order_is_decided_in_this_method": false}, "notes_on_the_results": {"notes": ["What a shell has below the lowest energy that is counted, as in the 2s bands of N, O and F, is left out, so its count can be short. That limit may run through a band here, so the marks and centres of N 2p may depend on it.", "The remaining notes are on the crystal's structure and ground state.", "The magnetic order is undecided, since the lowest states are too close to rank with confidence. The spins lie 7.3 Å or more apart and hardly couple, so they would be paramagnetic at all but the lowest temperatures."]}, "run_times": {"this_property": ["Our DFT code, r²SCAN+rVV10 single point with density of states (58 atoms, 48 k-points, 256-point k-mesh for the density of states, spin-polarised): 12 min on 16 vCPUs (Intel Xeon)."]}}